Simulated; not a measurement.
{"formula": "Fe3RhIr3", "space_group": "P6_3/m", "property": "Bader charges", "method": {"name": "r²SCAN, with Bader's analysis of the density", "program": "our DFT code", "known_error": "In our tests on over 100 crystals, our DFT code's and VASP's mean charges of an element differed by 0.01 e in the median, and by about 0.3 e at most, in perchlorates, where our DFT code's match a calculation with all the electrons."}, "notes": ["A Bader charge is not an oxidation state: in a salt it's usually smaller, and in an alloy it also counts how the atoms share the space.", "Our own script averages the atoms' charges, and gives any maximum of the density on a bond between two like atoms of a non-metal or metalloid to those atoms.", "Electrons between the atoms, as in an electride, count as an atom's unless the density has a maximum there.", "The values leave out spin–orbit coupling.", "The remaining notes are on the crystal's structure and ground state.", "r²SCAN puts the magnetic metals Cr, Fe and Co too low in energy beside many of their compounds, so one that has been made can seem unstable, most of all where that element is among its competing phases.", "A non-collinear magnetic order, of which none was calculated, may be lower.", "r²SCAN can give a metal moments that are too large, or that the real one lacks, and can choose the wrong order."], "caution": "The crystal's structure or ground state is in some doubt; see the notes after the results.", "structure": {"cell": {"a": 7.076, "c": 4.332}, "sites": [["Fe", "6h", 0.4714, 0.0949, 0.25], ["Rh", "2c", "1/3", "2/3", 0.25], ["Ir", "6h", 0.0386, 0.7952, 0.25]], "relaxed_in": "r²SCAN", "starting_structure": "a calculated one from the Alexandria database"}, "values": {"mean_charges_e": {"Fe": 0.66, "Rh": -0.48, "Ir": -0.5}, "mean_basin_volumes_Å3": {"Fe": 10.0, "Rh": 15.6, "Ir": 16.1}}, "ground_state": {"method": "r²SCAN", "program": "our DFT code", "energy_above_hull_meV_per_atom": 103, "magnetic_order": "antiferromagnetic"}, "notes_on_the_results": {"notes": ["The remaining notes are on the crystal's structure and ground state.", "In its magnetic order, a distortion shifts atoms by up to 0.02 Å, which is averaged out in the structure that is given."]}, "run_times": {"this_property": ["Our DFT code, r²SCAN single point with Bader charges (28 atoms, 294 k-points, spin-polarised): 2.2 min on 16 vCPUs (Intel Xeon)."]}}